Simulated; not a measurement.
{"formula": "Ba2MnSnSe5", "space_group": "Cmc2_1", "property": "band gap", "method": {"name": "HSE06, without phonons or spin–orbit coupling", "program": "dft", "known_error": "In our tests on eight chalcogenides of divalent manganese, HSE06 missed the measured gap by 0.3 eV on average, and was about 1 eV too narrow in the one oxide."}, "notes": ["Whether the gap is direct is judged in the zone of the magnetic cell, which is twice as large as the crystal's primitive cell and folds its bands.", "HSE06 can hold up moments and open a false gap in a compound that is really a metal, as many with one d electron or a mixed valence are.", "HSE06 with spin–orbit coupling isn't set up here for magnets.", "Spin–orbit coupling, which is left out, may change this gap.", "The remaining notes are on the crystal's structure and ground state.", "r²SCAN+rVV10 can give a metal moments that are too large, or that the real one lacks, and can choose the wrong order."], "caution": "The crystal's structure or ground state is in some doubt; see the notes after the results.", "structure": {"cell": {"a": 4.123, "b": 18.955, "c": 13.2}, "sites": [["Ba", "4a", 0, 0.1266, 0], ["Ba", "4a", 0, 0.1475, 0.412], ["Mn", "4a", 0, 0.1993, 0.7057], ["Sn", "4a", 0, 0.5011, 0.246], ["Se", "4a", 0, 0.0579, 0.6589], ["Se", "4a", 0, 0.2894, 0.0746], ["Se", "4a", 0, 0.3075, 0.3353], ["Se", "4a", 0, 0.3686, 0.7018], ["Se", "4a", 0, 0.4935, 0.9354]], "relaxed_in": "r²SCAN+rVV10", "starting_structure": "a calculated one from the Alexandria database"}, "values": {"band_gap_eV": 0.19, "gap_type": "direct", "least_direct_gap_eV": 0.19, "band_gap_with_spin_orbit_eV": null}, "ground_state": {"method": "r²SCAN+rVV10", "program": "dft", "energy_above_hull_meV_per_atom": 67, "band_gap_eV": 0.0, "band_gap_with_spin_orbit_eV": 0.0, "magnetic_order": "antiferromagnetic", "kind_of_order_is_decided_in_this_method": false}, "notes_on_the_results": {"notes": ["The remaining notes are on the crystal's structure and ground state.", "The magnetic order is undecided, since the lowest states are too close to rank with confidence.", "The ground state's bands, in r²SCAN+rVV10, touch or overlap only slightly, and that functional can close a real gap."]}, "run_times": {"this_property": ["HSE06 single point with band energies, 4 runs (36 atoms, 5 k-points, spin-polarised): from 2.6 min (bands at 5 k-points) to 3.0 min (bands at 8 k-points) on 32 vCPUs (AMD EPYC), summing to 11 min.", "PBEsol+U single point, 2 runs (36 atoms, 5 k-points, spin-polarised): 27 to 41 s each on 4 vCPUs (AMD EPYC).", "PBEsol+U search for the lowest filling of the orbitals (36 atoms, 5 k-points, spin-polarised, light settings): 3.1 min on 4 vCPUs (AMD EPYC).", "Together these used 6.3 vCPU-hours."]}}